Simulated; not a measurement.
{"film": "amorphous In–Ga–Zn oxide (In:Ga:Zn = 2:1:3)", "defect": "one N in place of an O", "series": "N atoms in place of O in amorphous In–Ga–Zn oxide (In:Ga:Zn = 2:1:3), from site to site", "method": "Plane-wave PAW DFT in our DFT code, at the one k-point (¼, ¼, ¼) and at the film's own fixed lattice. r²SCAN found the structures, with the middle of a smooth cutoff at 330 eV in the searches and then at 540 eV. HSE06, DD-PBE0 and HISS are single points at those structures, at 510 eV. DD-PBE0 has 1/ε∞ = 0.26 of exact exchange, by the film's calculated ε∞, and HISS is a double range-separated hybrid. An even number of electrons was relaxed without spin, and then tested for a lower magnetic state in r²SCAN, but not in the hybrids. \"HSE06, relaxed\" is no single point, but has each structure converged again in HSE06. At each charge DFT relaxed starting structures about the site. Where a first round of those gave a form of the wanted sort, with an even number of electrons, a learned potential proposed more. The lowest form of that sort was taken, which needn't be the lowest in the cell. Where hops were searched, it then settled, step by step, into any lower minimum that it reaches with its charge kept, either over less than 0.2 eV or, if that minimum is no hop away, by a way no higher than its lowest hop. The film wasn't annealed about it. At −1 it's the ion N³⁻ at the chosen O's site, or within 2.5 Å of it. At 0 that N has one hole, and at +1 it's bonded to a neighbouring O, wherever the two then lie. A lone N with two holes, or one that is bonded to several O, wasn't searched. A single hole counts as trapped if two atoms have at least 0.45 of its spin in r²SCAN, by Hirshfeld's moments. r²SCAN tends to spread a hole, and to distort the film too little about it. It may find none where a hybrid would, and the hybrids' single points may bind one too weakly. That, or a missed form, would make the correlation energy U too low. A formation energy has the Fermi level at the same method's conduction edge, counts N from ½N₂ and O from ½O₂ at rest, and has Kumagai and Oba's correction for a charge's images. A level (q/q′) is the Fermi level at which those charges' lowest forms tie. Unless they say otherwise, levels are counted from the same method's conduction edge in the perfect cell, with its atoms at rest, so a positive one is in the band. The valence edge is that cell's highest filled level, and a level under it means that the holes would rather be in the band. Two charges' forms may lie at different places, and what is calculated from both then includes the energy of that move. The edges are from a 2×2×2 mesh through Γ. Electrons that spread over more than a quarter of the atoms are the band's, and give no value. Atoms' charges and spins, lengths and harmonic wavenumbers are r²SCAN's, the last with all but the defect's own atoms held. A free energy adds the ideal gases, those atoms' modes and an O₂'s spin states, less the chosen O's three modes for each O of the film that those atoms include or replace, and no other change in the film's vibrations or edges. To see whether the glass itself had relaxed, each of r²SCAN's forms was undone and relaxed, which can miss a gain. A form one hop away wasn't, and may include one. It's the end of a hop that was recorded, and others may end lower. In, Ga and Zn count as bonded to O, F or N within 2.65, 2.35 and 2.5 Å, and to Cl within 0.35 more. Two anions are bonded within 2.1 Å, or 2.3 with Cl. A metal's count of O leaves out an added O₂. Its bond to O is broken or made if it passes that length by 0.15 Å on both sides. Coordinates are in Å from the middle of the defect's anions, or from the O that has most of a lone hole, as are a form's distances to the chosen site and to other forms. The film's change leaves out any atom that is added or taken out, with its bonds.", "film's_making": "The film is modelled by 7 cubic, periodic and stoichiometric cells of 162 atoms, with no surface and no hydrogen of their own. A learned potential cooled each from a melt, at 10 K/ps from 1,900 to 700 K, at no pressure. 3 more of this film's cells were dropped for beginning to crystallise. r²SCAN relaxed the cells to zero pressure, though a cube keeps a shear stress of about 1 GPa, and aged them: it put a vacancy (neutral, and +2) or a proton at each O, or a hydride beside each metal atom, relaxed, undid that and relaxed again, and kept any form that was over 0.04 eV lower with no O–O or metal–metal bond. A wider search can still find lower ones. A sputtered or ALD film isn't made so, and its structure may differ.", "known_errors": "At 30 sites of ten such defects in three compositions, r²SCAN's search was repeated with up to twice the starts and other random shakes. Of their 55 forms, 51 kept their energy within 0.05 eV. The other four differed by 0.3 to 0.5 eV (20 to 35% of r²SCAN's mean gap), two each way, so a search can miss a lower form. In cells four times as large, relaxed again in r²SCAN at the lower cutoff and with no new search, 55 formation energies moved by 0.13 eV, and 39 levels by 0.12 (root mean squares; both about 9% of that gap). Those of charged added O, of two holes and of two trapped electrons moved by up to 0.5. At the same structures, 16 r²SCAN levels differed in VASP by 0.04 eV, and 47 formation energies by 0.08 (root mean squares; 3 and 6% of that gap). From each method's conduction edge, 27 two-electron levels of added O, and of N, F or Cl in an O's place, lay on average 0.60 eV higher in r²SCAN than in the RPA with G₀W₀'s edge, and 0.42 higher in HSE06 (20 and 14% of G₀W₀'s gap). DD-PBE0's and HISS's differed from the RPA's by 2 and 4% of it (root mean squares).", "lab_check": "No energy or level of this defect in an amorphous film was compared with a measurement, so those and their trends with composition are unchecked. In crystals, the enthalpies of making Zn₃N₂, GaN and InN from their metals' oxides and N₂, with O₂ given off, were compared with measured ones, at 298 K and with r²SCAN's harmonic modes. HSE06's were 8% too low (0.39 eV for each N; a root mean square), which misses our bar of 0.2 eV, DD-PBE0's 8%, r²SCAN's 6% and HISS's 3%. HSE06's changes between metals were off by 22% of the measured changes, within our bar of 50%. In crystalline ZnO, the (0/−1) level's depth under the conduction edge was compared with a measured optical threshold. HSE06's was 45% too shallow (0.95 eV), which misses our bar of 0.3 eV, r²SCAN's 72%, DD-PBE0's 30% and HISS's 27%, though a threshold can overstate a level's depth. There HSE06 puts most of the neutral form's hole on N, as is observed. The level's change between oxides is unchecked. HSE06's gap of amorphous InGaZnO₄ is 21% under measured ones, and DD-PBE0's and HISS's are 8 to 9% over.", "cell": {"atoms": "In24 Ga12 Zn36 O90", "side_Å": 12.71, "film's_density_g/cm³": 6.06}, "site": "cell 5, site 88 (InZn2), an O that was chosen at random, apart from its cell's others", "that_O_in_the_perfect_film": {"its_metals_(and_how_many_O_each_has)": "Zn at 1.88 Å (4 O), Zn at 1.92 Å (4 O), In at 2.04 Å (5 O)", "Bader_charge_e": -1.28, "electron's_potential_energy_over_the_mean_at_O_eV": 0.29, "atoms_within_3.5_Å_of_it_xyz": "O 0.00 0.00 0.00; Zn 1.33 0.30 -1.28; Zn -1.88 -0.01 -0.39; In 0.78 -0.01 1.89; O -2.45 -1.70 0.52; O 0.50 1.30 -2.79; O -2.35 1.94 -0.70; O 2.51 1.19 1.46; O 2.25 -1.48 -1.61; O -0.64 -0.97 3.00; O -2.36 -0.14 -2.34; Zn 0.78 -2.70 -1.83; O 0.52 -3.32 0.09; Zn 2.83 -1.89 0.10; Zn -1.38 1.81 -2.54"}, "cell's_gap_eV": {"r²SCAN": 1.19, "HSE06": 2.26, "DD-PBE0": 3.05, "HISS": 3.2, "HSE06, relaxed": 2.31}, "calculated_static_permittivity_in_the_correction": 14.4, "charges": [{"charge": "+1", "starting_structures": "33, of which 1 shared their charge with a band, or had no bond to hold it", "it_is": "N bonded to an O", "bonds": ["O–N at 1.514 Å"], "its_anions": [{"atom": "O", "its_metals_(and_how_many_O_each_has)": "Ga at 2.00 Å (5 O), Zn at 2.02 Å (4 O)", "Bader_charge_e": -0.91}, {"atom": "N", "its_metals_(and_how_many_O_each_has)": "Zn at 1.94 Å (3 O), Zn at 1.97 Å (3 O), In at 2.13 Å (4 O)", "Bader_charge_e": -0.86}], "from_the_chosen_site_Å": 1.14, "film's_change": {"furthest_move": "O by 1.84 Å", "move_over_0.5_Å": "2 O", "bonds_broken": "2 In–O, 1 Ga–O and 1 Zn–O", "bonds_made": "2 In–O and 1 Zn–O"}, "atoms_within_3.5_Å_xyz": "O 0.05 -0.75 -0.09; N -0.05 0.75 0.09; Zn 1.29 1.44 -1.13; Zn -1.97 1.14 -0.20; In 0.62 0.94 2.10; Zn 0.79 -1.37 -1.86; Ga -1.40 -2.01 0.46; O -2.62 -0.56 0.73; O 2.33 -0.30 -1.58; Zn 2.77 -0.71 0.17; Zn -1.85 -0.79 -2.29; O -0.05 -2.94 1.34; O -1.58 -2.47 -1.42; O 2.41 -0.33 2.19; O -0.73 -0.21 3.23; O -2.44 1.00 -2.14; O -0.21 -0.66 -3.34", "its_own_atoms'_wavenumbers_cm⁻¹": [796, 634, 571, 479, 323, 225], "highest_filled_Kohn–Sham_level,_where_it's_over_the_valence_edge_and_lies_at_the_defect,_from_the_conduction_edge_eV": {"r²SCAN": -0.92, "HSE06": -1.93, "DD-PBE0": -2.72, "HISS": -2.81, "HSE06, relaxed": -1.86}, "formation_energy_eV": {"r²SCAN": 4.15, "HSE06": 4.3, "DD-PBE0": 4.67, "HISS": 4.93, "HSE06, relaxed": 4.34}, "of_which_the_images'_correction_in_r²SCAN_eV": 0.09, "to_add_for_a_free_energy_eV": {"against": "1 bar of N₂ and 0.2 bar of O₂", "100 °C": -0.03}}, {"charge": "0", "starting_structures": "8, of which 1 shared their charge with a band, or had no bond to hold it and 1 trapped their charge on other atoms", "its_anions": [{"atom": "N", "its_metals_(and_how_many_O_each_has)": "Zn at 1.89 Å (3 O), Zn at 1.93 Å (3 O), In at 2.10 Å (4 O)", "Bader_charge_e": -1.11, "spin": 0.8}], "atoms_with_at_least_0.1_of_the_hole's_spin": [{"atom": "N", "its_metals_(and_how_many_O_each_has)": "Zn at 1.89 Å (3 O), Zn at 1.93 Å (3 O), In at 2.10 Å (4 O)", "Bader_charge_e": -1.11, "spin": 0.8, "is_the_defect's_own_atom": true}], "from_the_chosen_site_Å": 0.07, "film's_change": {"furthest_move": "O by 0.14 Å"}, "atoms_within_3.5_Å_xyz": "N 0.00 0.00 0.00; Zn 1.36 0.22 -1.30; Zn -1.89 -0.06 -0.39; In 0.80 -0.07 1.94; O -2.45 -1.77 0.52; O -2.36 1.91 -0.71; O 0.52 1.26 -2.81; O 2.54 1.15 1.51; O 2.29 -1.55 -1.62; O -0.57 -1.09 3.06; O -2.37 -0.19 -2.34; Zn -1.36 1.76 -2.53; O 0.53 -3.34 0.07; Zn 0.81 -2.75 -1.85; Zn 2.87 -1.92 0.09", "formation_energy_eV": {"r²SCAN": 4.36, "HSE06": 4.49, "DD-PBE0": 4.49, "HISS": 4.58, "HSE06, relaxed": 4.46}}, {"charge": "−1", "starting_structures": "25", "it_is": "a nitride ion", "its_anions": [{"atom": "N", "its_metals_(and_how_many_O_each_has)": "Zn at 1.95 Å (3 O), Zn at 1.97 Å (3 O), Ga at 2.07 Å (4 O), In at 2.12 Å (4 O)", "Bader_charge_e": -1.54}], "from_the_chosen_site_Å": 0.68, "film's_change": {"furthest_move": "Ga by 0.94 Å", "move_over_0.5_Å": "1 Ga and 2 O", "bonds_broken": "1 In–O and 1 Ga–O", "bonds_made": "1 In–O and 1 Zn–O"}, "atoms_within_3.5_Å_xyz": "N 0.00 0.00 0.00; Zn 1.33 0.76 -1.21; Zn -1.78 0.77 -0.33; Ga -0.73 -1.92 0.29; In 0.77 0.52 1.91; O -2.50 -0.87 0.56; O 1.10 -2.59 -0.14; Zn 1.02 -2.00 -2.05; Zn 2.79 -1.36 0.09; O 2.51 -0.88 -1.73; Zn -1.71 -1.19 -2.41; O -0.54 -0.49 3.18; O -2.31 0.61 -2.32; O 0.53 1.94 -2.69; O -1.38 -2.77 -1.41; O 2.61 -0.81 2.06; O 2.46 1.82 1.55", "its_own_atoms'_wavenumbers_cm⁻¹": [594, 550, 450], "highest_filled_Kohn–Sham_level,_where_it's_over_the_valence_edge_and_lies_at_the_defect,_from_the_conduction_edge_eV": {"HISS": -2.55, "HSE06, relaxed": -1.72}, "formation_energy_eV": {"r²SCAN": 4.54, "HSE06": 4.33, "DD-PBE0": 4.01, "HISS": 4.2, "HSE06, relaxed": 4.29}, "of_which_the_images'_correction_in_r²SCAN_eV": 0.1, "to_add_for_a_free_energy_eV": {"against": "1 bar of N₂ and 0.2 bar of O₂"}}], "between_the_charges'_forms_in_r²SCAN_Å": {"+1 and 0": 1.2, "+1 and −1": 0.5, "0 and −1": 0.8}, "levels_from_the_conduction_edge_eV": {"(+1/−1)": {"r²SCAN": 0.2, "HSE06": 0.02, "DD-PBE0": -0.33, "HISS": -0.37, "HSE06, relaxed": -0.02}, "(+1/0)": {"r²SCAN": 0.22, "HSE06": 0.18, "DD-PBE0": -0.18, "HISS": -0.36, "HSE06, relaxed": 0.13}, "(0/−1)": {"r²SCAN": 0.17, "HSE06": -0.15, "DD-PBE0": -0.48, "HISS": -0.38, "HSE06, relaxed": -0.17}}, "those_levels_over_the_valence_edge_eV": {"(+1/−1)": {"r²SCAN": 1.39, "HSE06": 2.27, "DD-PBE0": 2.72, "HISS": 2.83, "HSE06, relaxed": 2.29}, "(+1/0)": {"r²SCAN": 1.41, "HSE06": 2.44, "DD-PBE0": 2.87, "HISS": 2.84, "HSE06, relaxed": 2.44}, "(0/−1)": {"r²SCAN": 1.36, "HSE06": 2.11, "DD-PBE0": 2.57, "HISS": 2.82, "HSE06, relaxed": 2.15}}, "correlation_energy_U,_the_second_electron's_level_less_the_first's_eV": {"r²SCAN": -0.05, "HSE06": -0.33, "DD-PBE0": -0.3, "HISS": -0.02, "HSE06, relaxed": -0.3}, "stablest_of_these_charges_at_the_conduction_edge,_before_any_hop": {"r²SCAN": "+1", "HSE06": "+1", "DD-PBE0": "−1", "HISS": "−1", "HSE06, relaxed": "−1"}, "those_methods_agree_on_it": false, "formation_energy_of_this_site's_bare_vacancy,_before_any_settling_elsewhere,_by_charge_eV": {"+2": {"r²SCAN": 3.21, "HSE06": 3.31, "DD-PBE0": 4.01, "HISS": 4.2, "HSE06, relaxed": 3.37}, "0": {"r²SCAN": 3.22, "HSE06": 3.08, "DD-PBE0": 3.11, "HISS": 3.5, "HSE06, relaxed": 3.09}}, "energy_of_filling_it_from_½N₂,_with_electrons_at_the_conduction_edge_eV": {"from charge 0 to −1": {"r²SCAN": 1.32, "HSE06": 1.25, "DD-PBE0": 0.91, "HISS": 0.7, "HSE06, relaxed": 1.21}, "from charge +2 to −1": {"r²SCAN": 1.32, "HSE06": 1.03, "DD-PBE0": 0.0, "HISS": 0.0, "HSE06, relaxed": 0.92}}, "notes": ["At charge +1, the film doesn't go back once the defect is undone, but in r²SCAN stays 0.17 eV over where it began."], "note_on_the_runs": "A run of rough relaxations has up to four, with the time of all and the steps of the longest.", "run_times": ["rough r²SCAN relaxations of a search, in our DFT code, 33 runs (162 atoms): 84 to 1,479 s each on 4 vCPUs (AMD EPYC, Intel Xeon).", "relaxations with a learned potential, and not DFT, 2 runs (162 atoms): 7 s each on one shared H100.", "r²SCAN relaxation and single point, in our DFT code, 5 runs (162 atoms): 296 to 1,463 s each on 8 vCPUs (AMD EPYC, Intel Xeon).", "single points in HSE06, DD-PBE0, HISS, with the search for lower states, in our DFT code, 3 runs (162 atoms): 42 to 94 s each on one H100.", "HSE06 relaxation and single point, in our DFT code, 3 runs (162 atoms): 25 to 44 s each on one H100.", "r²SCAN force constants by finite differences, in our DFT code, 3 runs (162 atoms): 340 to 1,230 s each on 8 vCPUs (Intel Xeon).", "the molecule N₂ in each method, with its modes, in our DFT code (2 atoms): 130 s on 8 vCPUs (AMD EPYC).", "the molecule O₂ in each method, in our DFT code (2 atoms): 46 s on one H200.", "rough r²SCAN relaxations of a search, in our DFT code (162 atoms): 36 s on 8 vCPUs (AMD EPYC).", "single points in HSE06, DD-PBE0, HISS, with the search for lower states, in our DFT code (162 atoms): 1,589 s on 16 vCPUs (Intel Xeon).", "HSE06 relaxation and single point, in our DFT code (162 atoms): 527 s on 16 vCPUs (Intel Xeon).", "single points in r²SCAN, HSE06, DD-PBE0, HISS, with the search for lower states, in our DFT code (162 atoms): 7,338 s on 32 vCPUs (Intel Xeon).", "single points in HSE06, with the search for lower states, in our DFT code (162 atoms): 39 s on one H100."]}